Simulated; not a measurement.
{"property": "adsorption energy", "adsorbate": "SiCl4", "adsorbate_name": "silicon tetrachloride", "adsorbate_formula": "Cl4Si", "surface": "bare NiO(100)", "series": ["Adsorption of the chlorosilanes on bare NiO(100), changing the number of Cl", "Adsorption of the compounds MCl4 on bare NiO(100), changing the central atom M", "Adsorption of SiCl4 on bare oxides, changing the oxide"], "definition": "The energy of the slab with one adsorbate, less those of the relaxed clean slab and the free adsorbate, so that a negative one means binding. It has no zero-point, thermal or spin–orbit term.", "method": "Plane-wave PAW DFT, with a dipole correction and Gaussian smearing of 0.01 eV, extrapolated to none. r²SCAN+rVV10 relaxed the slabs at a cutoff of 570 eV with the Γ point. rev-vdW-DF2, RPBE-D3 and HSE06-D3 are self-consistent single points on those structures, at 510 eV. D3 is the dftd3 library's, with zero damping for RPBE and Becke–Johnson damping for HSE06. The free adsorbate is in a box, at Γ. The DFT code's cutoffs are the middle of a smooth edge, and its single points have its search for lower electronic states. Its runs with the adsorbate are spin-polarised, with a free moment.", "slab": "The slab was cut from the bulk crystal, with 3 planes, of which the lowest is held. Its (111) planes of Ni have opposed moments, and the lattice is cubic, at that state's relaxed volume. Its back is bare and relaxed. Its cell has 48 Ni and 48 O, and one adsorbate on one side, which is 0.73 per nm².", "search": "The learned potential PET-MAD with D3, the learned potential PET-OMat with D3 and another learned potential proposed poses from 288 starts and 96 further moves. DFT took a few steps in 10 trials, and went on to relax 1. The search was for the whole molecule, and didn't look for its reactions, whose products may lie much lower. Starts were put in contact, so a barrier may lie between the gas and a structure here.", "known_errors": "Against 25 measured energies of small molecules on bare MgO, TiO₂ and ZnO, r²SCAN+rVV10 passed our check. It missed them by 0.12 eV on average (20% of their mean), always binding too strongly, and changes between like cases by 0.08 eV (23%). The other methods' errors in the energies were 9% in rev-vdW-DF2, 17% in RPBE-D3, 24% in HSE06-D3 and 19% in ωB97M-V. None of those adsorbates had Cl or Si, so this case counts as unchecked. In 76 adsorptions of molecules on silicon and, less often, its oxide and nitride, mostly weak ones, the mean differences from our values corrected to CCSD(T) were 8% (0.05 eV) for r²SCAN+rVV10, 10% for rev-vdW-DF2, 12% for ωB97M-V, 15% for RPBE-D3 and 17% for HSE06-D3. In 70 random cases, two searches that were at least as thorough as this one differed by over 0.05 eV in five (by up to 1.2 eV, or about 50%), and in a sixth only one of them found a minimum with the molecule whole. So a lower structure is missed in a few per cent or more. In 25 cases, 1.3 to 2 times the area moved the energy by 0.02 eV on average (1%), and 0.19 at most. In 27 cases on nine crystalline faces, a slab half as thick again moved it by 0.01 eV on average (1%) and 0.08 at most, but on rutile TiO₂(110) the thickness moved it by up to 0.3 eV (12%).", "notes": ["No Hubbard U is applied to Ni."], "adsorption_energy_eV": {"r²SCAN+rVV10": -1.87, "rev-vdW-DF2": -1.63, "RPBE-D3": -1.36, "HSE06-D3": -1.96}, "agreement": "The 4 functionals agree on the sign. They span 0.60 eV, or 32% of r²SCAN+rVV10's value.", "log10_of_the_desorption_rate_per_s": {"about": "Only an estimate, which takes the binding energy for the barrier. Its prefactor of 1e16 per second is assumed, and could be off by two or three powers of ten. Each 0.1 eV of error in the energy is about another, and r²SCAN+rVV10 mostly binds too strongly, so the true rate is probably higher, and may lie outside the range. A reaction may come first.", "150 °C": {"r²SCAN+rVV10": -6, "range_over_the_functionals": [-7, 0]}, "300 °C": {"r²SCAN+rVV10": 0, "range_over_the_functionals": [-1, 4]}}, "in_r²SCAN+rVV10": {"geometry": {"about": "A bond here is a distance within 0.4 Å of the sum of two covalent radii, or 0.3 Å with H.", "binding": "Its Si is bonded to 1 O of the surface; 4 of its Cl are each bonded to 1 Ni of the surface.", "bonds_to_the_surface": {"adsorbate Si (which had bonds to 4 Cl) to surface O (which had bonds to 5 Ni)": {"ang": [1.65], "bond_index_ICOBI": [0.75]}, "adsorbate Cl (which had bonds to 1 Si) to surface Ni (which had bonds to 5 O)": {"ang": [2.46, 2.46, 2.46, 2.47], "bond_index_ICOBI": [0.19, 0.18, 0.18, 0.18]}}, "height_of_its_lowest_Si_over_the_outermost_Ni_and_O_ang": 2.08, "its_most_changed_bonds_free_and_adsorbed_ang": {"Si–Cl": [[2.022, 2.185], [2.022, 2.184], [2.022, 2.183], [2.022, 2.182]]}, "largest_move_in_the_slab_but_for_H_ang": {"O": 0.44}, "shortest_distance_to_its_periodic_images_ang": 8.71}, "parts_of_the_energy_eV": {"straining_the_slab": 0.91, "straining_the_adsorbate": 3.62, "joining_the_two_in_those_shapes": -6.4}, "rVV10's_term_within_the_whole_eV": -0.6, "bader_charges_e": {"net_on_the_adsorbate's_atoms": 0.15, "at_its_closest_bonds_before_and_after": {"adsorbate Si (which had bonds to 4 Cl)": [3.03, 3.0], "surface O (which had bonds to 5 Ni)": [-1.25, -1.52], "adsorbate Cl (which had bonds to 1 Si)": [-0.76, -0.71], "surface Ni (which had bonds to 5 O)": [1.25, 1.24]}}, "dipole_of_the_free_adsorbate_debye": 0.0, "shift_of_the_vacuum_level_on_adsorption_eV": 0.49, "moments_muB": {"free_adsorbate": 0.0, "clean_slab": 0.0, "slab_with_the_adsorbate": 0.0, "of_which_on_the_adsorbate_by_hirshfeld": 0.0, "sum_of_the_slab's_atoms'_sizes_clean_and_covered": [77.9, 78.0]}, "vibrations": {"about": "Harmonic and unscaled. The slab is fixed but for atoms bonded to the adsorbate (unless 6.5 or more times as heavy as their partner), so some modes are partly the slab's. The zero-point change is with all of it fixed. The adsorbed list has only modes with over 12% of their kinetic energy on the adsorbate, so it may lack the Si–O stretching against the surface, in which mostly the slab's lighter atom moves. Modes against the surface are rough, and those under 100 cm⁻¹ aren't listed.", "free_per_cm": [614, 611, 611, 416, 218, 218, 218, 145, 145], "adsorbed_per_cm": [825, 460, 459, 389, 371, 370, 288, 257, 253, 251, 249, 247, 231, 227, 192, 181, 132, 131, 120], "change_of_zero_point_energy_on_adsorption_eV": 0.03}, "structure": {"about": "In Å, from the slab's nearest atom, with z along the outward normal.", "cell_ang": [[11.737, 0.0, 0.0], [0.0, 11.737, 0.0], [0.0, 0.0, 25.0]], "adsorbate": ["Si 0.00 0.00 1.65", "Cl -1.51 -1.51 2.10", "Cl 1.51 -1.51 2.10", "Cl 1.51 1.51 2.10", "Cl -1.51 1.51 2.10"], "nearest_atoms_of_the_slab": ["O 0.00 0.00 0.00", "Ni 1.55 1.54 -0.36", "Ni 1.55 -1.55 -0.36", "Ni -1.55 -1.55 -0.37", "Ni -1.55 1.54 -0.37", "O 2.97 2.97 -0.47", "O -2.97 -2.97 -0.47", "O 2.97 -2.97 -0.47", "O -2.97 2.97 -0.47", "O 0.00 -2.95 -0.47", "O 0.00 2.95 -0.47", "O 2.96 0.00 -0.47", "O -2.96 0.00 -0.47", "Ni 4.41 1.47 -0.46", "Ni -1.47 -4.41 -0.46", "Ni 1.46 4.41 -0.46", "Ni -4.42 -1.47 -0.46", "Ni 4.41 -1.47 -0.46", "Ni -1.47 4.41 -0.46", "Ni 1.46 -4.41 -0.46", "Ni -4.42 1.47 -0.46"]}}, "orbital_levels_from_the_vacuum_eV": {"about": "A thin slab's edges differ from a thick crystal's, and may be those of either face. An empty level within 1.2 eV of the vacuum is left out.", "r²SCAN+rVV10": {"clean_slab_over_the_whole_zone": {"highest_filled": -4.78, "lowest_empty": -2.9}, "free_adsorbate": {"highest_filled": -8.47, "lowest_empty": -1.39}, "with_the_adsorbate_on_the_mesh": {"highest_filled": -5.22, "lowest_empty": -3.49, "shares_of_those_on_the_adsorbate": [0.0, 0.01]}}, "HSE06": {"clean_slab_over_the_whole_zone": {"highest_filled": -5.59, "lowest_empty": -2.0}, "free_adsorbate": {"highest_filled": -9.15, "lowest_empty": -1.26}, "with_the_adsorbate_on_the_mesh": {"highest_filled": -6.17, "lowest_empty": -2.68, "shares_of_those_on_the_adsorbate": [0.0, 0.5]}}}, "runs_below": "They are those on the slab with its adsorbate, and any that ran out of memory. The references' had like inputs, and are left out with their warnings. The first steps were stopped after six on purpose, which the DFT code can call a failure.", "run_times": ["relaxations with a learned potential, and not DFT (101 atoms): 18 s on one shared H100.", "search for poses with the learned potential PET-MAD-S 1.6.0 and D3 (101 atoms): 1,373 s on 16 vCPUs (AMD EPYC).", "search for poses with the learned potential PET-OMat-S 1.0.0 and D3 (101 atoms): 583 s on 16 vCPUs (Intel Xeon).", "r²SCAN+rVV10 first steps from several poses in the DFT code, 3 runs (101 atoms): 515 to 991 s each on 8 vCPUs (AMD EPYC, Intel Xeon).", "r²SCAN+rVV10 forces at displaced structures, for vibrations, in the DFT code (101 atoms): 5,896 s on 8 vCPUs (AMD EPYC).", "r²SCAN+rVV10 single point (101 atoms): 489 s on 8 vCPUs (AMD EPYC).", "rev-vdW-DF2 and RPBE single points (101 atoms): 311 s on 8 vCPUs (AMD EPYC).", "HSE06 single point (101 atoms): 29 s on one H200."]}